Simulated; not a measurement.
{"formula": "Lu2HfIr3", "space_group": "P4/mmm", "property": "relaxed structure and formation energy", "method": {"name": "r²SCAN", "program": "dft", "known_error": "On alloys and other crystals with few anions or none in our tests, it missed measured formation enthalpies by 0.05 eV per atom and volumes by 1.5% on average. Its competing phases and elements may have used any of our builds. Put on one zero, their energies agreed within 0.13 meV per atom in nine of ten, but about one magnetic run in fifty ended in another state."}, "notes": ["A learned potential took the relaxation's first steps, and DFT finished it. No distortion of lower symmetry was looked for, except any that an order of spins or orbitals brings, so the crystal may be unstable against one.", "The values with spin–orbit coupling rest on a further run, with no atom moved. All the others leave it out.", "The hull is built from a list of measured and predicted phases of these elements, in the same method. Most of those were relaxed by a learned potential and then loosely by DFT, which in a few left the potential's cell as it was.", "In our tests the cohesive energies of 22 transition metals missed by 0.4 eV per atom on average, and a compound carries its elements' errors in proportion.", "The states at the Fermi level are averaged over about 0.1 eV.", "A label such as Ir1 counts that element's sites, in the structure's order.", "The formation energy is relative to hcp Lu (ferromagnetic in r²SCAN, unlike the real metal; the moments lower that metal by about 25 meV per Lu atom), hcp Hf and fcc Ir.", "Our list of phases has no other structure of this formula, so none was compared."], "structure": {"cell": {"a": 3.226, "c": 10.524}, "sites": [["Lu", "2g", 0, 0, 0.333], ["Hf", "1a", 0, 0, 0], ["Ir", "1d", 0.5, 0.5, 0.5], ["Ir", "2h", 0.5, 0.5, 0.1516]], "relaxed_in": "r²SCAN", "before_relaxation": {"source": "a guess, made by putting other elements into another crystal's structure, and relaxing or resizing it with learned potentials", "space_group": "P4/mmm", "cell": {"a": 3.226, "c": 10.562}, "sites": [["Lu", "2g", 0, 0, 0.3328], ["Hf", "1a", 0, 0, 0], ["Ir", "1d", 0.5, 0.5, 0.5], ["Ir", "2h", 0.5, 0.5, 0.1499]]}}, "values": {"formation_energy_eV_per_atom": -1.024, "energy_above_hull_meV_per_atom": 2, "cohesive_energy_eV_per_atom": 7.09, "band_gap_eV": 0.0, "states_at_fermi_level_per_eV_per_atom": 0.37, "unenhanced_sommerfeld_coefficient_mJ_per_K2_per_mol_of_atoms": 0.87, "density_g_per_cm3": 16.75, "volume_Å3_per_atom": 18.26, "magnetic_order": "none", "formation_energy_with_spin_orbit_eV_per_atom": -1.018, "band_gap_with_spin_orbit_eV": 0.0, "states_at_fermi_level_with_spin_orbit_per_eV_per_atom": 0.37, "dimensions_of_bonding": 3, "is_polar": false, "nearest_neighbours_Å": {"Hf–Ir": 2.78, "Lu–Ir": 2.88}, "neighbours": {"Lu": "8 Ir (4 at 2.88 and 4 at 2.97 Å), 5 Lu (4 at 3.23 and 1 at 3.51 Å) and 1 Hf at 3.50 Å", "Hf": "8 Ir at 2.78 Å, 4 Hf at 3.23 Å and 2 Lu at 3.50 Å", "Ir1": "8 Lu at 2.88 Å and 4 Ir at 3.23 Å", "Ir2": "4 Hf at 2.78 Å, 4 Lu at 2.97 Å and 5 Ir (1 at 3.19 and 4 at 3.23 Å)"}, "lowest_mixture_of_other_formulas": [{"formula": "LuIr", "space_group": "Pm-3m", "share_of_atoms": 0.667, "formation_energy_eV_per_atom": -1.013, "structure_is_from": "the Materials Project"}, {"formula": "HfIr", "space_group": "Cmcm", "share_of_atoms": 0.333, "formation_energy_eV_per_atom": -1.053, "structure_is_by_analogy": true}], "energy_above_that_mixture_meV_per_atom": 2}, "notes_on_the_results": {"notes": ["The relaxed crystal is itself among the listed phases, one built by analogy with a form of Sc₂HfIr₃.", "No lower state came from starting with parallel or opposed spins."]}, "run_times": {"relaxation_and_ground_state": ["The learned potential PET-MAD, first guess at the structure, which DFT may not use (6 atoms): 17 s on 4 vCPUs (AMD EPYC).", "r²SCAN single point, 11 runs: from 8 s (6 atoms, 288 k-points, light settings) to 75 s (12 atoms, 144 k-points, spin-polarised, light settings) on 4 vCPUs (Intel Xeon), summing to 4.6 min.", "r²SCAN relaxation (6 atoms, 384 k-points, 5 steps): 16 s on 4 vCPUs (Intel Xeon).", "r²SCAN single point with band energies (6 atoms, 392 k-points, bands at 196 k-points): 30 s on 4 vCPUs (Intel Xeon).", "r²SCAN single point with density of states (6 atoms, 243 k-points, 1,944-point k-mesh for the density of states): 13 s on 4 vCPUs (Intel Xeon).", "r²SCAN+SOC single point with density of states (6 atoms, 243 k-points, 1,944-point k-mesh for the density of states): 35 s on 16 vCPUs (Intel Xeon).", "Together these used 33 vCPU-minutes."]}}